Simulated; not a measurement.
{"material": "amorphous La₆₁Hf₃₉ oxide", "nominal_atomic_percent": {"Hf": 14.47, "La": 22.63, "O": 62.89}, "how_its_cells_were_made": "The learned potential PET-MAD-S 1.6 cooled 6 melts of about 97 atoms (starting temperature 4300 to 4500 K) at 94 to 300 K/ps, with its pressure corrected to DFT's, to 45% of their starting temperature, and then to 300 K in a few ps. VASP, in r²SCAN+rVV10 without spin, then relaxed each glass's atoms and volume at 0 K. Springs kept the hot anions from pairing. So fast a quench leaves more disorder than a real glass has, and the composition may really crystallise or unmix.", "cell": "Number 1 of 6. One cell's values scatter about the glass's.", "atoms_in_the_cell": {"Hf": 14, "La": 22, "O": 61}, "structure": {"method": "A learned potential's quench, last relaxed in r²SCAN+rVV10 by our DFT code.", "cubic_cell_side_angstrom": 11.333, "positions_angstrom": {"Hf": [[8.41, 7.3, 10.66], [3.12, 6.24, 7.44], [6.07, 7.93, 5.17], [3.41, 7.88, 3.52], [8.03, 9.2, 2.64], [8.49, 9.72, 5.9], [2.42, 11.27, 2.09], [2.17, 2.14, 4.19], [4.86, 4.58, 9.71], [8.03, 3.78, 10.29], [7.82, 9.91, 8.89], [10.83, 9.45, 0.04], [10.25, 5.57, 1.41], [7.62, 2.95, 2.53]], "La": [[11.07, 4.21, 7.68], [5.45, 0.33, 4.77], [0.45, 2.5, 11.22], [4.09, 2.81, 1.35], [10.46, 0.63, 8.1], [5.15, 9.71, 0.8], [7.4, 6.07, 7.82], [2.96, 2.32, 7.61], [10.23, 1.25, 4.15], [2.13, 10.56, 9.89], [0.03, 7.88, 7.98], [6.1, 6.1, 1.7], [8.93, 5.97, 4.67], [7.78, 2.53, 6.69], [4.84, 4.52, 5.03], [4.81, 8.76, 8.49], [0.17, 8.64, 3.1], [2.39, 10.16, 6.07], [5.55, 1.1, 9.14], [1.19, 5.2, 4.27], [8.54, 0.51, 0.31], [2.65, 6.9, 0.05]], "O": [[9.23, 1.73, 2.13], [3.9, 1.15, 3.13], [8.77, 4.56, 2.65], [6.22, 10.46, 10.12], [4.19, 4.42, 7.66], [7.0, 10.76, 1.92], [0.34, 2.98, 3.86], [9.47, 9.56, 7.68], [8.8, 4.13, 8.43], [0.47, 4.73, 0.64], [0.8, 10.44, 7.73], [7.02, 2.59, 0.53], [8.73, 5.35, 0.12], [3.56, 0.18, 0.4], [1.17, 0.19, 3.85], [7.33, 2.0, 4.25], [5.05, 6.65, 3.96], [3.93, 2.77, 10.03], [3.57, 9.76, 2.78], [2.65, 8.22, 7.58], [8.14, 0.61, 8.98], [6.68, 5.56, 10.22], [7.03, 8.02, 9.28], [4.38, 7.58, 1.57], [7.33, 8.1, 0.96], [3.6, 8.89, 10.52], [5.64, 1.62, 6.76], [3.72, 11.09, 8.29], [11.0, 11.33, 10.6], [10.69, 6.4, 3.18], [6.43, 3.29, 9.07], [3.13, 3.78, 3.47], [1.16, 9.9, 1.21], [7.93, 7.63, 6.12], [8.93, 0.29, 5.94], [1.97, 6.97, 2.46], [6.74, 9.89, 7.15], [1.94, 3.39, 5.92], [1.73, 8.47, 4.65], [6.98, 9.75, 4.44], [5.32, 6.97, 6.83], [10.19, 2.47, 6.45], [7.18, 4.69, 5.81], [10.22, 7.46, 0.67], [0.89, 2.23, 8.86], [4.03, 6.43, 9.33], [5.84, 3.96, 2.75], [1.38, 5.81, 8.28], [0.76, 8.51, 10.12], [3.16, 1.03, 5.64], [7.42, 7.37, 3.47], [4.46, 9.13, 5.19], [4.25, 4.98, 0.32], [9.02, 9.36, 10.45], [9.57, 2.56, 10.66], [10.81, 5.88, 6.07], [9.5, 6.82, 9.03], [9.55, 9.17, 4.27], [9.7, 10.0, 1.73], [1.82, 1.87, 1.68], [3.0, 6.05, 5.43]]}}, "density": {"method": "The volume that VASP's r²SCAN+rVV10 gave after the learned potential's quench.", "known_error": "It was 4% from the measured density (root mean square) in 45 oxide glasses and dense films.", "g_per_cm3": 7.45}, "thermal_conductivity": {"method": "Calculated by the harmonic theory of Allen and Feldman, in r²SCAN+rVV10 without spin, by our plane-wave PAW DFT code. That relaxed the cell's atoms again at its volume, to 0.003 eV/Å, and found its force constants by perturbation theory, at 500 eV and Γ. They were interpolated to 4×4×4 wavevectors, with the long-ranged forces of the Born charges. A mode's diffusivity sums its couplings to the others by the heat flux, and we gave that sum's delta function a Gaussian's standard deviation of 0.92 meV, which is four spacings of the lower half of the modes. The modes have Bose–Einstein statistics, and the structure is frozen at every temperature. Anharmonicity, the long free paths of sound waves, any electrons' heat and a film's interfaces are left out.", "known_error": "It usually reads low, and it failed its check on films. For about 55 bulk oxide glasses at room temperature, it gave a median 0.8 of the measured value, and 0.65 to 1.1 for eight in ten. About a quarter of those were measured as diffusivities, which we multiplied by our own heat capacities. For 19 oxide and nitride films the median was 0.8 too, but that range was 0.5 to 1.6, and it predicted the changes between one laboratory's films no better than assuming none. In–Zn and In–Ga–Zn oxides read 0.45 to 0.75, and no oxide of Hf or Zr could be checked. Other temperatures are nearly unchecked, and the cold values can be much lower still, as Si₃N₄'s was at 100 K.", "at_300_k_w_per_m_k": 0.755, "along_x_y_and_z_at_300_k_w_per_m_k": [0.759, 0.748, 0.759], "by_temperature_w_per_m_k": {"100 K": 0.417, "150 K": 0.555, "200 K": 0.65, "250 K": 0.713, "300 K": 0.755, "400 K": 0.805, "500 K": 0.832, "600 K": 0.847}}, "dielectric_response": {"method": "Perturbation theory in r²SCAN+rVV10 by our DFT code, on a shifted 2×2×2 mesh, with the ions' part from the harmonic modes at Γ. One soft mode can dominate that part in a cell.", "known_error": "These weren't themselves checked against measurements. In 356 oxide cells both constants were a median 2% above those of a method in VASP, whose static constant erred by about 25% against measured oxides. That one was 1.6 to 1.8 times too high for five of nine films with much La or Zr, and only 0.4 to 0.6 of the four highest measured constants, those of Nb₂O₅, SrTa₂O₆, LaLuO₃ and a bismuth borate.", "electronic_dielectric_constant": 4.31, "static_dielectric_constant": 24.3, "mean_born_charges_e": {"Hf": 4.75, "La": 4.16, "O": -2.59}}, "notes_on_the_results": {"remarks": ["2 of the 6 melts showed Bragg peaks at first, and ended amorphous only when cooled again, faster."]}, "run_times": ["r²SCAN+rVV10 relaxation, perturbation theory with a field and Allen–Feldman sums in our DFT code (97 atoms): 800 s on 16 vCPUs (AMD EPYC)."]}